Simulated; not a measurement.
{"formula": "SrMnHfN3", "space_group": "P2_1/m", "property": "magnetic ground state among collinear orders", "method": {"name": "r²SCAN", "program": "dft", "known_error": "On insulators without a U in our tests, it told rightly whether a magnet has a net moment or is an antiferromagnet in 124 of 135, missed measured ordered moments by 0.4 μB on average, and gave an order to 9 of 22 that really have none. Its competing phases and elements may have used any of our builds. Put on one zero, their energies agreed within 0.13 meV per atom in nine of ten, but about one magnetic run in fifty ended in another state."}, "notes": ["The moments are spins alone, and a site's is that within a sphere whose radius is about 0.4 of its atom's shortest bond.", "A label such as N1 counts that element's sites, in the structure's order.", "The values with spin–orbit coupling rest on a further run, with no atom moved and the spins started along c. All the others leave it out."], "caution": "Some of these results are doubtful; see the notes after them.", "structure": {"cell": {"a": 7.016, "b": 3.436, "c": 7.839, "beta": 104.54}, "sites": [["Sr", "2e", 0.1871, 0.25, 0.1952], ["Mn", "2e", 0.0852, 0.25, 0.6059], ["Hf", "2e", 0.6551, 0.25, 0.1387], ["N", "2e", 0.1303, 0.25, 0.8553], ["N", "2e", 0.5534, 0.25, 0.8633], ["N", "2e", 0.8314, 0.25, 0.435]], "relaxed_in": "r²SCAN", "starting_structure": "a calculated one from the Alexandria database"}, "values": {"magnetic_order": "antiferromagnetic", "kind_of_order_is_decided_in_this_method": true, "net_moment_μB_per_formula_unit": 0.0, "site_moments_μB": {"Mn": [2.54, -2.54], "N1": [0.03, -0.03]}, "with_spin_orbit": {"sizes_of_spin_moments_μB": {"Mn": 2.54}}, "without_it_on_the_same_k_points": {"sizes_of_spin_moments_μB": {"Mn": 2.54}}, "list_of_orders": [{"order": "the ground state's order (spins opposed in all of the Mn–Mn pairs at 2.48 Å, none at 3.44 Å, all at 6.67 Å and all at 6.80 Å)", "energy_meV_per_magnetic_atom": -332}, {"order": "spins opposed in all of the Mn–Mn pairs at 2.48 Å, none at 3.44 Å, none at 6.67 Å and none at 6.80 Å", "energy_meV_per_magnetic_atom": -323}, {"order": "spins opposed in all of the Mn–Mn pairs at 2.48 Å, none at 3.44 Å, all at 6.67 Å and none at 6.80 Å", "energy_meV_per_magnetic_atom": -316}, {"order": "spins opposed in half of the Mn–Mn pairs at 2.48 Å, all at 3.44 Å, half at 6.67 Å and half at 6.80 Å", "energy_meV_per_magnetic_atom": -140}, {"order": "parallel spins", "energy_meV_per_magnetic_atom": 0}]}, "ground_state": {"method": "r²SCAN", "program": "dft", "energy_above_hull_meV_per_atom": 100}, "notes_on_the_results": {"notes": ["By their coarse meshes of k-points, the list's energies can be several meV off.", "Spins are opposed in all of the Mn–Mn pairs at 2.48 Å and in none at 3.44 Å. The spins form alternating (101) layers, 1.7 to 2.8 Å apart.", "This is the lowest state found from 25 collinear starts. The list's distances and energies, per Mn, are from rougher runs with fewer k-points, on one structure close to the final one. With the two compared states relaxed and with the full k-points, this state lies 235 meV per Mn below parallel spins. The list leaves out further states, from −5.7 up.", "Calculated moments can open a gap as narrow as this crystal's in one that is really a metal, as r²SCAN's do in TaSe₂, though a real gap may also be wider."]}}